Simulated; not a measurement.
{"series": "A free film of rutile (P4₂/mnm) TiO2 with (100) faces, 6 layers of cations thick, in a 2×2 cell, at its crystal's own lattice, with both faces ended alike", "what_changes": "the ending", "about": "These values are gathered from the members' own records, and the series may have further members that aren't given here. A pair of members is compared in the methods that have both. The methods disagree on it if two put it in opposite orders, each by more than any stated margin, and it's otherwise too close to tell if one is within that margin. Signs are counted likewise. A percentage is null where the mean size is within the margin. Agreement between methods doesn't show that they're right.", "quantities": [{"quantity": "the mean surface energy of its two faces, against free H2O at 0 K, in J/m²", "methods_and_checks": ["Single points, in VASP unless another code is named, on r²SCAN+rVV10 structures that the learned potential PET-MAD searched, at 0 K with static nuclei. One-shot HSE06 is HSE06's energy and levels on r²SCAN+rVV10's orbitals, without self-consistency. r²SCAN+rVV10's adsorption energies of water, with no vibrations, against 10 heats measured on oxides' powders: 39% off on average (our mark is 25%), and 10 are too large in size; the changes between them are 59% off (mark 50%), and 26 of 33 go the right way. This missed our marks. r²SCAN+rVV10's adsorption energies of water and ammonia, with no vibrations, against 6 from thermal desorption off single faces of TiO2 and MgO: 24% off on average (our mark is 25%), and 5 are too large in size; the changes between them are 40% off (mark 50%), and 6 of 6 go the right way. This met our marks. r²SCAN+rVV10's surface energies with water, against 7 measured on powders: 62% off on average (our mark is 25%), and 0 are too large in size; the changes between them are 92% off (mark 50%), and 13 of 17 go the right way. This missed our marks. A search with twice the effort, from another seed, found a lower form, by over 0.02 J/m², in 3 of 34 films with an ending or moved ions that keep their phase. The largest gain was 0.09 J/m², or 8% of their mean surface energy. The records give the forms so found, but a film with no such start may have missed as much."], "members": [{"member": "1 × (H2O taken up) on each face", "r²SCAN+rVV10": 0.774, "r²SCAN": 0.578, "PBEsol": 0.476, "LDA": 0.609, "one-shot HSE06": 0.476}, {"member": "3 × (H2O taken up) on each face", "r²SCAN+rVV10": 0.047, "r²SCAN": -0.048, "PBEsol": -0.135, "LDA": -0.251, "one-shot HSE06": -0.012}, {"member": "5 × (H2O taken up) on each face", "note": "Some of its molecules are on no cation, and its levels depend on how those are turned, so they aren't compared.", "r²SCAN+rVV10": -0.469, "r²SCAN": -0.483, "PBEsol": -0.58, "LDA": -0.904, "one-shot HSE06": -0.343}, {"member": "8 × (H2O taken up) on each face", "note": "Some of its molecules are on no cation, and its levels depend on how those are turned, so they aren't compared.", "r²SCAN+rVV10": -1.105, "r²SCAN": -1.027, "PBEsol": -1.159, "LDA": -1.725, "one-shot HSE06": -0.789}], "agreement": {"margin": 0.02, "all methods": {"on_each_member's_sign": {"agree": 3, "disagree": 1}, "on_each_pair's_order": {"agree": 6, "disagree": 0}}, "r²SCAN against r²SCAN+rVV10": {"on_each_member's_sign": {"agree": 3, "disagree": 1}, "on_each_pair's_order": {"agree": 6, "disagree": 0}, "mean_difference": -0.0568, "mean_absolute_difference_as_percent_of_the_mean_size": 16.0, "mean_absolute_difference_in_changes_between_members_as_percent_of_their_mean_size": 14.7}, "PBEsol against r²SCAN+rVV10": {"on_each_member's_sign": {"agree": 3, "disagree": 1}, "on_each_pair's_order": {"agree": 6, "disagree": 0}, "mean_difference": -0.161, "mean_absolute_difference_as_percent_of_the_mean_size": 26.9, "mean_absolute_difference_in_changes_between_members_as_percent_of_their_mean_size": 13.1}, "LDA against r²SCAN+rVV10": {"on_each_member's_sign": {"agree": 3, "disagree": 1}, "on_each_pair's_order": {"agree": 6, "disagree": 0}, "mean_difference": -0.38, "mean_absolute_difference_as_percent_of_the_mean_size": 63.4, "mean_absolute_difference_in_changes_between_members_as_percent_of_their_mean_size": 24.4}, "one-shot HSE06 against r²SCAN+rVV10": {"on_each_member's_sign": {"agree": 3, "disagree": 0, "too_close_to_tell": 1}, "on_each_pair's_order": {"agree": 6, "disagree": 0}, "mean_difference": 0.0212, "mean_absolute_difference_as_percent_of_the_mean_size": 33.4, "mean_absolute_difference_in_changes_between_members_as_percent_of_their_mean_size": 32.9}}}, {"quantity": "the film's energy over the compound's usual crystal, against free H2O at 0 K, in meV per cation", "methods_and_checks": ["Single points, in VASP unless another code is named, on r²SCAN+rVV10 structures that the learned potential PET-MAD searched, at 0 K with static nuclei. One-shot HSE06 is HSE06's energy and levels on r²SCAN+rVV10's orbitals, without self-consistency. r²SCAN+rVV10's adsorption energies of water, with no vibrations, against 10 heats measured on oxides' powders: 39% off on average (our mark is 25%), and 10 are too large in size; the changes between them are 59% off (mark 50%), and 26 of 33 go the right way. This missed our marks. r²SCAN+rVV10's adsorption energies of water and ammonia, with no vibrations, against 6 from thermal desorption off single faces of TiO2 and MgO: 24% off on average (our mark is 25%), and 5 are too large in size; the changes between them are 40% off (mark 50%), and 6 of 6 go the right way. This met our marks. r²SCAN+rVV10's surface energies with water, against 7 measured on powders: 62% off on average (our mark is 25%), and 0 are too large in size; the changes between them are 92% off (mark 50%), and 13 of 17 go the right way. This missed our marks. A search with twice the effort, from another seed, found a lower form, by over 0.02 J/m², in 3 of 34 films with an ending or moved ions that keep their phase. The largest gain was 0.09 J/m², or 8% of their mean surface energy. The records give the forms so found, but a film with no such start may have missed as much."], "members": [{"member": "1 × (H2O taken up) on each face", "r²SCAN+rVV10": 217.7, "r²SCAN": 162.7, "PBEsol": 133.9, "LDA": 171.5, "one-shot HSE06": 134.0}, {"member": "3 × (H2O taken up) on each face", "r²SCAN+rVV10": 13.3, "r²SCAN": -13.5, "PBEsol": -37.9, "LDA": -70.7, "one-shot HSE06": -3.4}, {"member": "5 × (H2O taken up) on each face", "note": "Some of its molecules are on no cation, and its levels depend on how those are turned, so they aren't compared.", "r²SCAN+rVV10": -132.1, "r²SCAN": -135.9, "PBEsol": -163.3, "LDA": -254.3, "one-shot HSE06": -96.5}, {"member": "8 × (H2O taken up) on each face", "note": "Some of its molecules are on no cation, and its levels depend on how those are turned, so they aren't compared.", "r²SCAN+rVV10": -311.0, "r²SCAN": -289.0, "PBEsol": -326.2, "LDA": -485.4, "one-shot HSE06": -222.1}], "agreement": {"margin": 3.0, "all methods": {"on_each_member's_sign": {"agree": 3, "disagree": 1}, "on_each_pair's_order": {"agree": 6, "disagree": 0}}, "r²SCAN against r²SCAN+rVV10": {"on_each_member's_sign": {"agree": 3, "disagree": 1}, "on_each_pair's_order": {"agree": 6, "disagree": 0}, "mean_difference": -15.9, "mean_absolute_difference_as_percent_of_the_mean_size": 16.0, "mean_absolute_difference_in_changes_between_members_as_percent_of_their_mean_size": 14.7}, "PBEsol against r²SCAN+rVV10": {"on_each_member's_sign": {"agree": 3, "disagree": 1}, "on_each_pair's_order": {"agree": 6, "disagree": 0}, "mean_difference": -45.3, "mean_absolute_difference_as_percent_of_the_mean_size": 26.9, "mean_absolute_difference_in_changes_between_members_as_percent_of_their_mean_size": 13.0}, "LDA against r²SCAN+rVV10": {"on_each_member's_sign": {"agree": 3, "disagree": 1}, "on_each_pair's_order": {"agree": 6, "disagree": 0}, "mean_difference": -107.0, "mean_absolute_difference_as_percent_of_the_mean_size": 63.3, "mean_absolute_difference_in_changes_between_members_as_percent_of_their_mean_size": 24.4}, "one-shot HSE06 against r²SCAN+rVV10": {"on_each_member's_sign": {"agree": 3, "disagree": 1}, "on_each_pair's_order": {"agree": 6, "disagree": 0}, "mean_difference": 6.03, "mean_absolute_difference_as_percent_of_the_mean_size": 33.4, "mean_absolute_difference_in_changes_between_members_as_percent_of_their_mean_size": 32.9}}}, {"quantity": "the film's gap, in eV", "methods_and_checks": [{"for": ["1 × (H2O taken up) on each face", "3 × (H2O taken up) on each face", "5 × (H2O taken up) on each face", "8 × (H2O taken up) on each face", "3 × (HF taken up) on each face", "5 × (HF taken up) on each face", "3 × (HCl taken up) on each face", "1 × (NH3 taken up) on each face", "3 × (NH3 taken up) on each face", "3 × (O replaced by NH) on each face"], "about": "Single points, in VASP unless another code is named, on r²SCAN+rVV10 structures that the learned potential PET-MAD searched, at 0 K with static nuclei. One-shot HSE06 is HSE06's energy and levels on r²SCAN+rVV10's orbitals, without self-consistency. The crystals' ionisation energies in HSE06, one-shot or self-consistent, against 9 from photoemission on oxides and GaN: 7% off on average (our mark is 10%), and 3 are too large in size; the changes between them are 71% off (mark 50%), and 24 of 27 go the right way. This missed our marks. A search with twice the effort, from another seed, found a lower form, by over 0.02 J/m², in 3 of 34 films with an ending or moved ions that keep their phase. The largest gain was 0.09 J/m², or 8% of their mean surface energy. The records give the forms so found, but a film with no such start may have missed as much. With hydrogen on the faces, the levels depend on which of several nearly tied arrangements is lowest. In 33 of our first 94 watered films with several forms, those within 0.1 eV of each other differed by over 0.5 eV in the vacuum's step, and by up to 1.9 eV, or 30% of an ionisation energy. One-shot gaps are wider than self-consistent ones by 10% in TiO2, 32% in CeO2, and within 5% of them in our other compounds that had both."}, {"for": ["1 × (O replaced by 2 F) on each face", "3 × (O replaced by 2 F) on each face", "1 × (O replaced by 2 Cl) on each face", "1 × (3 O replaced by 2 N) on each face", "2 × (O added as a peroxide) on each face"], "about": "Single points, in VASP unless another code is named, on r²SCAN+rVV10 structures that the learned potential PET-MAD searched, at 0 K with static nuclei. One-shot HSE06 is HSE06's energy and levels on r²SCAN+rVV10's orbitals, without self-consistency. The crystals' ionisation energies in HSE06, one-shot or self-consistent, against 9 from photoemission on oxides and GaN: 7% off on average (our mark is 10%), and 3 are too large in size; the changes between them are 71% off (mark 50%), and 24 of 27 go the right way. This missed our marks. A search with twice the effort, from another seed, found a lower form, by over 0.02 J/m², in 3 of 34 films with an ending or moved ions that keep their phase. The largest gain was 0.09 J/m², or 8% of their mean surface energy. The records give the forms so found, but a film with no such start may have missed as much. One-shot gaps are wider than self-consistent ones by 10% in TiO2, 32% in CeO2, and within 5% of them in our other compounds that had both."}], "members": [{"member": "1 × (H2O taken up) on each face", "r²SCAN+rVV10": 2.55, "one-shot HSE06": 4.15}, {"member": "3 × (H2O taken up) on each face", "r²SCAN+rVV10": 2.52, "one-shot HSE06": 4.13}, {"member": "5 × (H2O taken up) on each face", "note": "Some of its molecules are on no cation, and its levels depend on how those are turned, so they aren't compared."}, {"member": "8 × (H2O taken up) on each face", "note": "Some of its molecules are on no cation, and its levels depend on how those are turned, so they aren't compared."}, {"member": "3 × (HF taken up) on each face", "r²SCAN+rVV10": 2.47, "one-shot HSE06": 4.07}, {"member": "5 × (HF taken up) on each face", "note": "Some of its molecules are on no cation, and its levels depend on how those are turned, so they aren't compared."}, {"member": "3 × (HCl taken up) on each face", "r²SCAN+rVV10": 2.09, "one-shot HSE06": 3.63}, {"member": "1 × (NH3 taken up) on each face", "r²SCAN+rVV10": 2.55, "one-shot HSE06": 4.16}, {"member": "3 × (NH3 taken up) on each face", "r²SCAN+rVV10": 2.52, "one-shot HSE06": 4.13}, {"member": "1 × (O replaced by 2 F) on each face", "r²SCAN+rVV10": 2.61, "one-shot HSE06": 4.21}, {"member": "3 × (O replaced by 2 F) on each face", "r²SCAN+rVV10": 2.58, "one-shot HSE06": 4.19}, {"member": "1 × (O replaced by 2 Cl) on each face", "r²SCAN+rVV10": 2.45, "one-shot HSE06": 4.0}, {"member": "3 × (O replaced by NH) on each face", "r²SCAN+rVV10": 2.18, "one-shot HSE06": 3.62}, {"member": "1 × (3 O replaced by 2 N) on each face", "r²SCAN+rVV10": 2.19, "one-shot HSE06": 3.59}, {"member": "2 × (O added as a peroxide) on each face", "r²SCAN+rVV10": 2.42, "one-shot HSE06": 4.05}], "agreement": {"margin": 0.05, "one-shot HSE06 against r²SCAN+rVV10": {"on_each_member's_sign": {"agree": 12, "disagree": 0}, "on_each_pair's_order": {"agree": 48, "disagree": 0, "too_close_to_tell": 18}, "mean_difference": 1.57, "mean_absolute_difference_as_percent_of_the_mean_size": 64.5, "mean_absolute_difference_in_changes_between_members_as_percent_of_their_mean_size": 38.3}}}, {"quantity": "the crystal's ionisation energy through the film's faces, as their mean, in eV", "methods_and_checks": [{"for": ["1 × (H2O taken up) on each face", "3 × (H2O taken up) on each face", "5 × (H2O taken up) on each face", "8 × (H2O taken up) on each face", "3 × (HF taken up) on each face", "5 × (HF taken up) on each face", "3 × (HCl taken up) on each face", "1 × (NH3 taken up) on each face", "3 × (NH3 taken up) on each face", "3 × (O replaced by NH) on each face"], "about": "Single points, in VASP unless another code is named, on r²SCAN+rVV10 structures that the learned potential PET-MAD searched, at 0 K with static nuclei. One-shot HSE06 is HSE06's energy and levels on r²SCAN+rVV10's orbitals, without self-consistency. The crystals' ionisation energies in HSE06, one-shot or self-consistent, against 9 from photoemission on oxides and GaN: 7% off on average (our mark is 10%), and 3 are too large in size; the changes between them are 71% off (mark 50%), and 24 of 27 go the right way. This missed our marks. A search with twice the effort, from another seed, found a lower form, by over 0.02 J/m², in 3 of 34 films with an ending or moved ions that keep their phase. The largest gain was 0.09 J/m², or 8% of their mean surface energy. The records give the forms so found, but a film with no such start may have missed as much. With hydrogen on the faces, the levels depend on which of several nearly tied arrangements is lowest. In 33 of our first 94 watered films with several forms, those within 0.1 eV of each other differed by over 0.5 eV in the vacuum's step, and by up to 1.9 eV, or 30% of an ionisation energy. One-shot gaps are wider than self-consistent ones by 10% in TiO2, 32% in CeO2, and within 5% of them in our other compounds that had both."}, {"for": ["1 × (O replaced by 2 F) on each face", "3 × (O replaced by 2 F) on each face", "1 × (O replaced by 2 Cl) on each face", "1 × (3 O replaced by 2 N) on each face", "2 × (O added as a peroxide) on each face"], "about": "Single points, in VASP unless another code is named, on r²SCAN+rVV10 structures that the learned potential PET-MAD searched, at 0 K with static nuclei. One-shot HSE06 is HSE06's energy and levels on r²SCAN+rVV10's orbitals, without self-consistency. The crystals' ionisation energies in HSE06, one-shot or self-consistent, against 9 from photoemission on oxides and GaN: 7% off on average (our mark is 10%), and 3 are too large in size; the changes between them are 71% off (mark 50%), and 24 of 27 go the right way. This missed our marks. A search with twice the effort, from another seed, found a lower form, by over 0.02 J/m², in 3 of 34 films with an ending or moved ions that keep their phase. The largest gain was 0.09 J/m², or 8% of their mean surface energy. The records give the forms so found, but a film with no such start may have missed as much. One-shot gaps are wider than self-consistent ones by 10% in TiO2, 32% in CeO2, and within 5% of them in our other compounds that had both."}], "members": [{"member": "1 × (H2O taken up) on each face", "r²SCAN+rVV10": 7.39, "one-shot HSE06": 8.08}, {"member": "3 × (H2O taken up) on each face", "r²SCAN+rVV10": 6.52, "one-shot HSE06": 7.2}, {"member": "5 × (H2O taken up) on each face", "note": "Some of its molecules are on no cation, and its levels depend on how those are turned, so they aren't compared."}, {"member": "8 × (H2O taken up) on each face", "note": "Some of its molecules are on no cation, and its levels depend on how those are turned, so they aren't compared."}, {"member": "3 × (HF taken up) on each face", "r²SCAN+rVV10": 7.63, "one-shot HSE06": 8.31}, {"member": "5 × (HF taken up) on each face", "note": "Some of its molecules are on no cation, and its levels depend on how those are turned, so they aren't compared."}, {"member": "3 × (HCl taken up) on each face", "r²SCAN+rVV10": 8.11, "one-shot HSE06": 8.8}, {"member": "1 × (NH3 taken up) on each face", "r²SCAN+rVV10": 6.47, "one-shot HSE06": 7.16}, {"member": "3 × (NH3 taken up) on each face", "r²SCAN+rVV10": 4.84, "one-shot HSE06": 5.52}, {"member": "1 × (O replaced by 2 F) on each face", "r²SCAN+rVV10": 7.86, "one-shot HSE06": 8.55}, {"member": "3 × (O replaced by 2 F) on each face", "r²SCAN+rVV10": 8.46, "one-shot HSE06": 9.15}, {"member": "1 × (O replaced by 2 Cl) on each face", "r²SCAN+rVV10": 8.05, "one-shot HSE06": 8.74}, {"member": "3 × (O replaced by NH) on each face", "r²SCAN+rVV10": 6.22, "one-shot HSE06": 6.91}, {"member": "1 × (3 O replaced by 2 N) on each face", "r²SCAN+rVV10": 7.37, "one-shot HSE06": 8.06}, {"member": "2 × (O added as a peroxide) on each face", "r²SCAN+rVV10": 7.74, "one-shot HSE06": 8.42}], "agreement": {"margin": 0.05, "one-shot HSE06 against r²SCAN+rVV10": {"on_each_member's_sign": {"agree": 12, "disagree": 0}, "on_each_pair's_order": {"agree": 64, "disagree": 0, "too_close_to_tell": 2}, "mean_difference": 0.687, "mean_absolute_difference_as_percent_of_the_mean_size": 9.5, "mean_absolute_difference_in_changes_between_members_as_percent_of_their_mean_size": 0.4}}}, {"quantity": "the energy of the change from the bare film, against free H2O at 0 K, in eV for each (H2O taken up)", "methods_and_checks": ["Single points, in VASP unless another code is named, on r²SCAN+rVV10 structures that the learned potential PET-MAD searched, at 0 K with static nuclei. One-shot HSE06 is HSE06's energy and levels on r²SCAN+rVV10's orbitals, without self-consistency. r²SCAN+rVV10's adsorption energies of water, with no vibrations, against 10 heats measured on oxides' powders: 39% off on average (our mark is 25%), and 10 are too large in size; the changes between them are 59% off (mark 50%), and 26 of 33 go the right way. This missed our marks. r²SCAN+rVV10's adsorption energies of water and ammonia, with no vibrations, against 6 from thermal desorption off single faces of TiO2 and MgO: 24% off on average (our mark is 25%), and 5 are too large in size; the changes between them are 40% off (mark 50%), and 6 of 6 go the right way. This met our marks. r²SCAN+rVV10's surface energies with water, against 7 measured on powders: 62% off on average (our mark is 25%), and 0 are too large in size; the changes between them are 92% off (mark 50%), and 13 of 17 go the right way. This missed our marks. A search with twice the effort, from another seed, found a lower form, by over 0.02 J/m², in 3 of 34 films with an ending or moved ions that keep their phase. The largest gain was 0.09 J/m², or 8% of their mean surface energy. The records give the forms so found, but a film with no such start may have missed as much."], "members": [{"member": "1 × (H2O taken up) on each face", "r²SCAN+rVV10": -1.317, "r²SCAN": -1.155, "PBEsol": -1.139, "LDA": -1.565, "one-shot HSE06": -0.93}, {"member": "3 × (H2O taken up) on each face", "r²SCAN+rVV10": -1.257, "r²SCAN": -1.09, "PBEsol": -1.067, "LDA": -1.49, "one-shot HSE06": -0.86}, {"member": "5 × (H2O taken up) on each face", "note": "Some of its molecules are on no cation, and its levels depend on how those are turned, so they aren't compared.", "r²SCAN+rVV10": -1.103, "r²SCAN": -0.948, "PBEsol": -0.941, "LDA": -1.335, "one-shot HSE06": -0.739}, {"member": "8 × (H2O taken up) on each face", "note": "Some of its molecules are on no cation, and its levels depend on how those are turned, so they aren't compared.", "r²SCAN+rVV10": -0.958, "r²SCAN": -0.822, "PBEsol": -0.833, "LDA": -1.181, "one-shot HSE06": -0.65}], "agreement": {"margin": 0.03, "all methods": {"on_each_member's_sign": {"agree": 4, "disagree": 0}, "on_each_pair's_order": {"agree": 6, "disagree": 0}}, "r²SCAN against r²SCAN+rVV10": {"on_each_member's_sign": {"agree": 4, "disagree": 0}, "on_each_pair's_order": {"agree": 6, "disagree": 0}, "mean_difference": 0.155, "mean_absolute_difference_as_percent_of_the_mean_size": 13.4, "mean_absolute_difference_in_changes_between_members_as_percent_of_their_mean_size": 8.1}, "PBEsol against r²SCAN+rVV10": {"on_each_member's_sign": {"agree": 4, "disagree": 0}, "on_each_pair's_order": {"agree": 6, "disagree": 0}, "mean_difference": 0.164, "mean_absolute_difference_as_percent_of_the_mean_size": 14.1, "mean_absolute_difference_in_changes_between_members_as_percent_of_their_mean_size": 17.1}, "LDA against r²SCAN+rVV10": {"on_each_member's_sign": {"agree": 4, "disagree": 0}, "on_each_pair's_order": {"agree": 6, "disagree": 0}, "mean_difference": -0.234, "mean_absolute_difference_as_percent_of_the_mean_size": 20.2, "mean_absolute_difference_in_changes_between_members_as_percent_of_their_mean_size": 6.2}, "one-shot HSE06 against r²SCAN+rVV10": {"on_each_member's_sign": {"agree": 4, "disagree": 0}, "on_each_pair's_order": {"agree": 6, "disagree": 0}, "mean_difference": 0.364, "mean_absolute_difference_as_percent_of_the_mean_size": 31.4, "mean_absolute_difference_in_changes_between_members_as_percent_of_their_mean_size": 23.6}}}, {"quantity": "the mean surface stress, in N/m", "methods_and_checks": ["Single points, in VASP unless another code is named, on r²SCAN+rVV10 structures that the learned potential PET-MAD searched, at 0 K with static nuclei. One-shot HSE06 is HSE06's energy and levels on r²SCAN+rVV10's orbitals, without self-consistency. It hasn't been checked against measurements. A search with twice the effort, from another seed, found a lower form, by over 0.02 J/m², in 3 of 34 films with an ending or moved ions that keep their phase. The largest gain was 0.09 J/m², or 8% of their mean surface energy. The records give the forms so found, but a film with no such start may have missed as much."], "members": [{"member": "1 × (H2O taken up) on each face", "r²SCAN+rVV10": 0.18}, {"member": "3 × (H2O taken up) on each face", "r²SCAN+rVV10": 0.32}, {"member": "5 × (H2O taken up) on each face", "note": "Some of its molecules are on no cation, and its levels depend on how those are turned, so they aren't compared.", "r²SCAN+rVV10": 0.22}, {"member": "8 × (H2O taken up) on each face", "note": "Some of its molecules are on no cation, and its levels depend on how those are turned, so they aren't compared.", "r²SCAN+rVV10": 0.29}, {"member": "3 × (HF taken up) on each face", "r²SCAN+rVV10": -0.24}, {"member": "5 × (HF taken up) on each face", "note": "Some of its molecules are on no cation, and its levels depend on how those are turned, so they aren't compared.", "r²SCAN+rVV10": -0.82}, {"member": "3 × (HCl taken up) on each face", "r²SCAN+rVV10": -1.49}, {"member": "1 × (NH3 taken up) on each face", "r²SCAN+rVV10": 0.17}, {"member": "3 × (NH3 taken up) on each face", "r²SCAN+rVV10": -0.57}, {"member": "1 × (O replaced by 2 F) on each face", "r²SCAN+rVV10": 0.53}, {"member": "3 × (O replaced by 2 F) on each face", "r²SCAN+rVV10": 0.2}, {"member": "1 × (O replaced by 2 Cl) on each face", "r²SCAN+rVV10": -0.76}, {"member": "3 × (O replaced by NH) on each face", "r²SCAN+rVV10": -0.65}, {"member": "1 × (3 O replaced by 2 N) on each face", "r²SCAN+rVV10": -0.88}, {"member": "2 × (O added as a peroxide) on each face", "r²SCAN+rVV10": 1.23}]}, {"quantity": "the mean surface energy of its two faces, against free HF at 0 K, in J/m²", "methods_and_checks": ["Single points, in VASP unless another code is named, on r²SCAN+rVV10 structures that the learned potential PET-MAD searched, at 0 K with static nuclei. One-shot HSE06 is HSE06's energy and levels on r²SCAN+rVV10's orbitals, without self-consistency. It hasn't been checked against measurements. A search with twice the effort, from another seed, found a lower form, by over 0.02 J/m², in 3 of 34 films with an ending or moved ions that keep their phase. The largest gain was 0.09 J/m², or 8% of their mean surface energy. The records give the forms so found, but a film with no such start may have missed as much."], "members": [{"member": "3 × (HF taken up) on each face", "r²SCAN+rVV10": -0.192, "r²SCAN": -0.323, "PBEsol": -0.321, "LDA": -0.379, "one-shot HSE06": -0.302}, {"member": "5 × (HF taken up) on each face", "note": "Some of its molecules are on no cation, and its levels depend on how those are turned, so they aren't compared.", "r²SCAN+rVV10": -0.872, "r²SCAN": -0.941, "PBEsol": -0.939, "LDA": -1.21, "one-shot HSE06": -0.813}], "agreement": {"margin": 0.02, "all methods": {"on_each_member's_sign": {"agree": 2, "disagree": 0}, "on_each_pair's_order": {"agree": 1, "disagree": 0}}, "r²SCAN against r²SCAN+rVV10": {"on_each_member's_sign": {"agree": 2, "disagree": 0}, "on_each_pair's_order": {"agree": 1, "disagree": 0}, "mean_difference": -0.1, "mean_absolute_difference_as_percent_of_the_mean_size": 18.8, "mean_absolute_difference_in_changes_between_members_as_percent_of_their_mean_size": 9.1}, "PBEsol against r²SCAN+rVV10": {"on_each_member's_sign": {"agree": 2, "disagree": 0}, "on_each_pair's_order": {"agree": 1, "disagree": 0}, "mean_difference": -0.098, "mean_absolute_difference_as_percent_of_the_mean_size": 18.4, "mean_absolute_difference_in_changes_between_members_as_percent_of_their_mean_size": 9.1}, "LDA against r²SCAN+rVV10": {"on_each_member's_sign": {"agree": 2, "disagree": 0}, "on_each_pair's_order": {"agree": 1, "disagree": 0}, "mean_difference": -0.262, "mean_absolute_difference_as_percent_of_the_mean_size": 49.3, "mean_absolute_difference_in_changes_between_members_as_percent_of_their_mean_size": 22.2}, "one-shot HSE06 against r²SCAN+rVV10": {"on_each_member's_sign": {"agree": 2, "disagree": 0}, "on_each_pair's_order": {"agree": 1, "disagree": 0}, "mean_difference": -0.0255, "mean_absolute_difference_as_percent_of_the_mean_size": 15.9, "mean_absolute_difference_in_changes_between_members_as_percent_of_their_mean_size": 24.9}}}, {"quantity": "the film's energy over the compound's usual crystal, against free HF at 0 K, in meV per cation", "methods_and_checks": ["Single points, in VASP unless another code is named, on r²SCAN+rVV10 structures that the learned potential PET-MAD searched, at 0 K with static nuclei. One-shot HSE06 is HSE06's energy and levels on r²SCAN+rVV10's orbitals, without self-consistency. It hasn't been checked against measurements. A search with twice the effort, from another seed, found a lower form, by over 0.02 J/m², in 3 of 34 films with an ending or moved ions that keep their phase. The largest gain was 0.09 J/m², or 8% of their mean surface energy. The records give the forms so found, but a film with no such start may have missed as much."], "members": [{"member": "3 × (HF taken up) on each face", "r²SCAN+rVV10": -54.1, "r²SCAN": -90.9, "PBEsol": -90.4, "LDA": -106.7, "one-shot HSE06": -85.0}, {"member": "5 × (HF taken up) on each face", "note": "Some of its molecules are on no cation, and its levels depend on how those are turned, so they aren't compared.", "r²SCAN+rVV10": -245.5, "r²SCAN": -264.9, "PBEsol": -264.2, "LDA": -340.5, "one-shot HSE06": -228.7}], "agreement": {"margin": 3.0, "all methods": {"on_each_member's_sign": {"agree": 2, "disagree": 0}, "on_each_pair's_order": {"agree": 1, "disagree": 0}}, "r²SCAN against r²SCAN+rVV10": {"on_each_member's_sign": {"agree": 2, "disagree": 0}, "on_each_pair's_order": {"agree": 1, "disagree": 0}, "mean_difference": -28.1, "mean_absolute_difference_as_percent_of_the_mean_size": 18.8, "mean_absolute_difference_in_changes_between_members_as_percent_of_their_mean_size": 9.1}, "PBEsol against r²SCAN+rVV10": {"on_each_member's_sign": {"agree": 2, "disagree": 0}, "on_each_pair's_order": {"agree": 1, "disagree": 0}, "mean_difference": -27.5, "mean_absolute_difference_as_percent_of_the_mean_size": 18.4, "mean_absolute_difference_in_changes_between_members_as_percent_of_their_mean_size": 9.2}, "LDA against r²SCAN+rVV10": {"on_each_member's_sign": {"agree": 2, "disagree": 0}, "on_each_pair's_order": {"agree": 1, "disagree": 0}, "mean_difference": -73.8, "mean_absolute_difference_as_percent_of_the_mean_size": 49.3, "mean_absolute_difference_in_changes_between_members_as_percent_of_their_mean_size": 22.2}, "one-shot HSE06 against r²SCAN+rVV10": {"on_each_member's_sign": {"agree": 2, "disagree": 0}, "on_each_pair's_order": {"agree": 1, "disagree": 0}, "mean_difference": -7.05, "mean_absolute_difference_as_percent_of_the_mean_size": 15.9, "mean_absolute_difference_in_changes_between_members_as_percent_of_their_mean_size": 24.9}}}, {"quantity": "the energy of the change from the bare film, against free HF at 0 K, in eV for each (HF taken up)", "methods_and_checks": ["Single points, in VASP unless another code is named, on r²SCAN+rVV10 structures that the learned potential PET-MAD searched, at 0 K with static nuclei. One-shot HSE06 is HSE06's energy and levels on r²SCAN+rVV10's orbitals, without self-consistency. It hasn't been checked against measurements. A search with twice the effort, from another seed, found a lower form, by over 0.02 J/m², in 3 of 34 films with an ending or moved ions that keep their phase. The largest gain was 0.09 J/m², or 8% of their mean surface energy. The records give the forms so found, but a film with no such start may have missed as much."], "members": [{"member": "3 × (HF taken up) on each face", "r²SCAN+rVV10": -1.526, "r²SCAN": -1.399, "PBEsol": -1.277, "LDA": -1.634, "one-shot HSE06": -1.186}, {"member": "5 × (HF taken up) on each face", "note": "Some of its molecules are on no cation, and its levels depend on how those are turned, so they aren't compared.", "r²SCAN+rVV10": -1.375, "r²SCAN": -1.257, "PBEsol": -1.183, "LDA": -1.542, "one-shot HSE06": -1.056}], "agreement": {"margin": 0.03, "all methods": {"on_each_member's_sign": {"agree": 2, "disagree": 0}, "on_each_pair's_order": {"agree": 1, "disagree": 0}}, "r²SCAN against r²SCAN+rVV10": {"on_each_member's_sign": {"agree": 2, "disagree": 0}, "on_each_pair's_order": {"agree": 1, "disagree": 0}, "mean_difference": 0.123, "mean_absolute_difference_as_percent_of_the_mean_size": 8.4, "mean_absolute_difference_in_changes_between_members_as_percent_of_their_mean_size": 6.0}, "PBEsol against r²SCAN+rVV10": {"on_each_member's_sign": {"agree": 2, "disagree": 0}, "on_each_pair's_order": {"agree": 1, "disagree": 0}, "mean_difference": 0.221, "mean_absolute_difference_as_percent_of_the_mean_size": 15.2, "mean_absolute_difference_in_changes_between_members_as_percent_of_their_mean_size": 37.7}, "LDA against r²SCAN+rVV10": {"on_each_member's_sign": {"agree": 2, "disagree": 0}, "on_each_pair's_order": {"agree": 1, "disagree": 0}, "mean_difference": -0.137, "mean_absolute_difference_as_percent_of_the_mean_size": 9.5, "mean_absolute_difference_in_changes_between_members_as_percent_of_their_mean_size": 39.1}, "one-shot HSE06 against r²SCAN+rVV10": {"on_each_member's_sign": {"agree": 2, "disagree": 0}, "on_each_pair's_order": {"agree": 1, "disagree": 0}, "mean_difference": 0.33, "mean_absolute_difference_as_percent_of_the_mean_size": 22.7, "mean_absolute_difference_in_changes_between_members_as_percent_of_their_mean_size": 13.9}}}, {"quantity": "the mean surface energy of its two faces, against free NH3 at 0 K, in J/m²", "methods_and_checks": ["Single points, in VASP unless another code is named, on r²SCAN+rVV10 structures that the learned potential PET-MAD searched, at 0 K with static nuclei. One-shot HSE06 is HSE06's energy and levels on r²SCAN+rVV10's orbitals, without self-consistency. r²SCAN+rVV10's adsorption energies of water, with no vibrations, against 10 heats measured on oxides' powders: 39% off on average (our mark is 25%), and 10 are too large in size; the changes between them are 59% off (mark 50%), and 26 of 33 go the right way. This missed our marks. r²SCAN+rVV10's adsorption energies of water and ammonia, with no vibrations, against 6 from thermal desorption off single faces of TiO2 and MgO: 24% off on average (our mark is 25%), and 5 are too large in size; the changes between them are 40% off (mark 50%), and 6 of 6 go the right way. This met our marks. r²SCAN+rVV10's surface energies with water, against 7 measured on powders: 62% off on average (our mark is 25%), and 0 are too large in size; the changes between them are 92% off (mark 50%), and 13 of 17 go the right way. This missed our marks. A search with twice the effort, from another seed, found a lower form, by over 0.02 J/m², in 3 of 34 films with an ending or moved ions that keep their phase. The largest gain was 0.09 J/m², or 8% of their mean surface energy. The records give the forms so found, but a film with no such start may have missed as much."], "members": [{"member": "1 × (NH3 taken up) on each face", "r²SCAN+rVV10": 0.734, "r²SCAN": 0.542, "PBEsol": 0.439, "LDA": 0.583, "one-shot HSE06": 0.427}, {"member": "3 × (NH3 taken up) on each face", "r²SCAN+rVV10": 0.124, "r²SCAN": 0.05, "PBEsol": -0.056, "LDA": -0.177, "one-shot HSE06": 0.059}], "agreement": {"margin": 0.02, "all methods": {"on_each_member's_sign": {"agree": 1, "disagree": 1}, "on_each_pair's_order": {"agree": 1, "disagree": 0}}, "r²SCAN against r²SCAN+rVV10": {"on_each_member's_sign": {"agree": 2, "disagree": 0}, "on_each_pair's_order": {"agree": 1, "disagree": 0}, "mean_difference": -0.133, "mean_absolute_difference_as_percent_of_the_mean_size": 31.0, "mean_absolute_difference_in_changes_between_members_as_percent_of_their_mean_size": 19.3}, "PBEsol against r²SCAN+rVV10": {"on_each_member's_sign": {"agree": 1, "disagree": 1}, "on_each_pair's_order": {"agree": 1, "disagree": 0}, "mean_difference": -0.237, "mean_absolute_difference_as_percent_of_the_mean_size": 55.4, "mean_absolute_difference_in_changes_between_members_as_percent_of_their_mean_size": 18.9}, "LDA against r²SCAN+rVV10": {"on_each_member's_sign": {"agree": 1, "disagree": 1}, "on_each_pair's_order": {"agree": 1, "disagree": 0}, "mean_difference": -0.226, "mean_absolute_difference_as_percent_of_the_mean_size": 52.7, "mean_absolute_difference_in_changes_between_members_as_percent_of_their_mean_size": 24.6}, "one-shot HSE06 against r²SCAN+rVV10": {"on_each_member's_sign": {"agree": 2, "disagree": 0}, "on_each_pair's_order": {"agree": 1, "disagree": 0}, "mean_difference": -0.186, "mean_absolute_difference_as_percent_of_the_mean_size": 43.4, "mean_absolute_difference_in_changes_between_members_as_percent_of_their_mean_size": 39.7}}}, {"quantity": "the film's energy over the compound's usual crystal, against free NH3 at 0 K, in meV per cation", "methods_and_checks": ["Single points, in VASP unless another code is named, on r²SCAN+rVV10 structures that the learned potential PET-MAD searched, at 0 K with static nuclei. One-shot HSE06 is HSE06's energy and levels on r²SCAN+rVV10's orbitals, without self-consistency. r²SCAN+rVV10's adsorption energies of water, with no vibrations, against 10 heats measured on oxides' powders: 39% off on average (our mark is 25%), and 10 are too large in size; the changes between them are 59% off (mark 50%), and 26 of 33 go the right way. This missed our marks. r²SCAN+rVV10's adsorption energies of water and ammonia, with no vibrations, against 6 from thermal desorption off single faces of TiO2 and MgO: 24% off on average (our mark is 25%), and 5 are too large in size; the changes between them are 40% off (mark 50%), and 6 of 6 go the right way. This met our marks. r²SCAN+rVV10's surface energies with water, against 7 measured on powders: 62% off on average (our mark is 25%), and 0 are too large in size; the changes between them are 92% off (mark 50%), and 13 of 17 go the right way. This missed our marks. A search with twice the effort, from another seed, found a lower form, by over 0.02 J/m², in 3 of 34 films with an ending or moved ions that keep their phase. The largest gain was 0.09 J/m², or 8% of their mean surface energy. The records give the forms so found, but a film with no such start may have missed as much."], "members": [{"member": "1 × (NH3 taken up) on each face", "r²SCAN+rVV10": 206.4, "r²SCAN": 152.4, "PBEsol": 123.5, "LDA": 163.9, "one-shot HSE06": 120.2}, {"member": "3 × (NH3 taken up) on each face", "r²SCAN+rVV10": 34.9, "r²SCAN": 14.1, "PBEsol": -15.7, "LDA": -49.9, "one-shot HSE06": 16.6}], "agreement": {"margin": 3.0, "all methods": {"on_each_member's_sign": {"agree": 1, "disagree": 1}, "on_each_pair's_order": {"agree": 1, "disagree": 0}}, "r²SCAN against r²SCAN+rVV10": {"on_each_member's_sign": {"agree": 2, "disagree": 0}, "on_each_pair's_order": {"agree": 1, "disagree": 0}, "mean_difference": -37.4, "mean_absolute_difference_as_percent_of_the_mean_size": 31.0, "mean_absolute_difference_in_changes_between_members_as_percent_of_their_mean_size": 19.4}, "PBEsol against r²SCAN+rVV10": {"on_each_member's_sign": {"agree": 1, "disagree": 1}, "on_each_pair's_order": {"agree": 1, "disagree": 0}, "mean_difference": -66.8, "mean_absolute_difference_as_percent_of_the_mean_size": 55.3, "mean_absolute_difference_in_changes_between_members_as_percent_of_their_mean_size": 18.8}, "LDA against r²SCAN+rVV10": {"on_each_member's_sign": {"agree": 1, "disagree": 1}, "on_each_pair's_order": {"agree": 1, "disagree": 0}, "mean_difference": -63.6, "mean_absolute_difference_as_percent_of_the_mean_size": 52.8, "mean_absolute_difference_in_changes_between_members_as_percent_of_their_mean_size": 24.7}, "one-shot HSE06 against r²SCAN+rVV10": {"on_each_member's_sign": {"agree": 2, "disagree": 0}, "on_each_pair's_order": {"agree": 1, "disagree": 0}, "mean_difference": -52.2, "mean_absolute_difference_as_percent_of_the_mean_size": 43.3, "mean_absolute_difference_in_changes_between_members_as_percent_of_their_mean_size": 39.6}}}, {"quantity": "the energy of the change from the bare film, against free NH3 at 0 K, in eV for each (NH3 taken up)", "methods_and_checks": ["Single points, in VASP unless another code is named, on r²SCAN+rVV10 structures that the learned potential PET-MAD searched, at 0 K with static nuclei. One-shot HSE06 is HSE06's energy and levels on r²SCAN+rVV10's orbitals, without self-consistency. r²SCAN+rVV10's adsorption energies of water, with no vibrations, against 10 heats measured on oxides' powders: 39% off on average (our mark is 25%), and 10 are too large in size; the changes between them are 59% off (mark 50%), and 26 of 33 go the right way. This missed our marks. r²SCAN+rVV10's adsorption energies of water and ammonia, with no vibrations, against 6 from thermal desorption off single faces of TiO2 and MgO: 24% off on average (our mark is 25%), and 5 are too large in size; the changes between them are 40% off (mark 50%), and 6 of 6 go the right way. This met our marks. r²SCAN+rVV10's surface energies with water, against 7 measured on powders: 62% off on average (our mark is 25%), and 0 are too large in size; the changes between them are 92% off (mark 50%), and 13 of 17 go the right way. This missed our marks. A search with twice the effort, from another seed, found a lower form, by over 0.02 J/m², in 3 of 34 films with an ending or moved ions that keep their phase. The largest gain was 0.09 J/m², or 8% of their mean surface energy. The records give the forms so found, but a film with no such start may have missed as much."], "members": [{"member": "1 × (NH3 taken up) on each face", "r²SCAN+rVV10": -1.452, "r²SCAN": -1.278, "PBEsol": -1.264, "LDA": -1.655, "one-shot HSE06": -1.096}, {"member": "3 × (NH3 taken up) on each face", "r²SCAN+rVV10": -1.17, "r²SCAN": -0.979, "PBEsol": -0.978, "LDA": -1.407, "one-shot HSE06": -0.78}], "agreement": {"margin": 0.03, "all methods": {"on_each_member's_sign": {"agree": 2, "disagree": 0}, "on_each_pair's_order": {"agree": 1, "disagree": 0}}, "r²SCAN against r²SCAN+rVV10": {"on_each_member's_sign": {"agree": 2, "disagree": 0}, "on_each_pair's_order": {"agree": 1, "disagree": 0}, "mean_difference": 0.182, "mean_absolute_difference_as_percent_of_the_mean_size": 13.9, "mean_absolute_difference_in_changes_between_members_as_percent_of_their_mean_size": 6.0}, "PBEsol against r²SCAN+rVV10": {"on_each_member's_sign": {"agree": 2, "disagree": 0}, "on_each_pair's_order": {"agree": 1, "disagree": 0}, "mean_difference": 0.19, "mean_absolute_difference_as_percent_of_the_mean_size": 14.5, "mean_absolute_difference_in_changes_between_members_as_percent_of_their_mean_size": 1.4}, "LDA against r²SCAN+rVV10": {"on_each_member's_sign": {"agree": 2, "disagree": 0}, "on_each_pair's_order": {"agree": 1, "disagree": 0}, "mean_difference": -0.22, "mean_absolute_difference_as_percent_of_the_mean_size": 16.8, "mean_absolute_difference_in_changes_between_members_as_percent_of_their_mean_size": 12.1}, "one-shot HSE06 against r²SCAN+rVV10": {"on_each_member's_sign": {"agree": 2, "disagree": 0}, "on_each_pair's_order": {"agree": 1, "disagree": 0}, "mean_difference": 0.373, "mean_absolute_difference_as_percent_of_the_mean_size": 28.5, "mean_absolute_difference_in_changes_between_members_as_percent_of_their_mean_size": 12.1}}}, {"quantity": "the mean surface energy of its two faces, against free HF and H2O at 0 K, in J/m²", "methods_and_checks": ["Single points, in VASP unless another code is named, on r²SCAN+rVV10 structures that the learned potential PET-MAD searched, at 0 K with static nuclei. One-shot HSE06 is HSE06's energy and levels on r²SCAN+rVV10's orbitals, without self-consistency. It hasn't been checked against measurements. A search with twice the effort, from another seed, found a lower form, by over 0.02 J/m², in 3 of 34 films with an ending or moved ions that keep their phase. The largest gain was 0.09 J/m², or 8% of their mean surface energy. The records give the forms so found, but a film with no such start may have missed as much."], "members": [{"member": "1 × (O replaced by 2 F) on each face", "r²SCAN+rVV10": 0.668, "r²SCAN": 0.442, "PBEsol": 0.397, "LDA": 0.589, "one-shot HSE06": 0.348}, {"member": "3 × (O replaced by 2 F) on each face", "r²SCAN+rVV10": -0.275, "r²SCAN": -0.455, "PBEsol": -0.378, "LDA": -0.341, "one-shot HSE06": -0.42}], "agreement": {"margin": 0.02, "all methods": {"on_each_member's_sign": {"agree": 2, "disagree": 0}, "on_each_pair's_order": {"agree": 1, "disagree": 0}}, "r²SCAN against r²SCAN+rVV10": {"on_each_member's_sign": {"agree": 2, "disagree": 0}, "on_each_pair's_order": {"agree": 1, "disagree": 0}, "mean_difference": -0.203, "mean_absolute_difference_as_percent_of_the_mean_size": 43.1, "mean_absolute_difference_in_changes_between_members_as_percent_of_their_mean_size": 4.9}, "PBEsol against r²SCAN+rVV10": {"on_each_member's_sign": {"agree": 2, "disagree": 0}, "on_each_pair's_order": {"agree": 1, "disagree": 0}, "mean_difference": -0.187, "mean_absolute_difference_as_percent_of_the_mean_size": 39.7, "mean_absolute_difference_in_changes_between_members_as_percent_of_their_mean_size": 17.8}, "LDA against r²SCAN+rVV10": {"on_each_member's_sign": {"agree": 2, "disagree": 0}, "on_each_pair's_order": {"agree": 1, "disagree": 0}, "mean_difference": -0.0725, "mean_absolute_difference_as_percent_of_the_mean_size": 15.4, "mean_absolute_difference_in_changes_between_members_as_percent_of_their_mean_size": 1.4}, "one-shot HSE06 against r²SCAN+rVV10": {"on_each_member's_sign": {"agree": 2, "disagree": 0}, "on_each_pair's_order": {"agree": 1, "disagree": 0}, "mean_difference": -0.233, "mean_absolute_difference_as_percent_of_the_mean_size": 49.3, "mean_absolute_difference_in_changes_between_members_as_percent_of_their_mean_size": 18.6}}}, {"quantity": "the film's energy over the compound's usual crystal, against free HF and H2O at 0 K, in meV per cation", "methods_and_checks": ["Single points, in VASP unless another code is named, on r²SCAN+rVV10 structures that the learned potential PET-MAD searched, at 0 K with static nuclei. One-shot HSE06 is HSE06's energy and levels on r²SCAN+rVV10's orbitals, without self-consistency. It hasn't been checked against measurements. A search with twice the effort, from another seed, found a lower form, by over 0.02 J/m², in 3 of 34 films with an ending or moved ions that keep their phase. The largest gain was 0.09 J/m², or 8% of their mean surface energy. The records give the forms so found, but a film with no such start may have missed as much."], "members": [{"member": "1 × (O replaced by 2 F) on each face", "r²SCAN+rVV10": 188.0, "r²SCAN": 124.3, "PBEsol": 111.8, "LDA": 165.9, "one-shot HSE06": 98.0}, {"member": "3 × (O replaced by 2 F) on each face", "r²SCAN+rVV10": -77.4, "r²SCAN": -128.1, "PBEsol": -106.4, "LDA": -96.1, "one-shot HSE06": -118.1}], "agreement": {"margin": 3.0, "all methods": {"on_each_member's_sign": {"agree": 2, "disagree": 0}, "on_each_pair's_order": {"agree": 1, "disagree": 0}}, "r²SCAN against r²SCAN+rVV10": {"on_each_member's_sign": {"agree": 2, "disagree": 0}, "on_each_pair's_order": {"agree": 1, "disagree": 0}, "mean_difference": -57.2, "mean_absolute_difference_as_percent_of_the_mean_size": 43.1, "mean_absolute_difference_in_changes_between_members_as_percent_of_their_mean_size": 4.9}, "PBEsol against r²SCAN+rVV10": {"on_each_member's_sign": {"agree": 2, "disagree": 0}, "on_each_pair's_order": {"agree": 1, "disagree": 0}, "mean_difference": -52.6, "mean_absolute_difference_as_percent_of_the_mean_size": 39.6, "mean_absolute_difference_in_changes_between_members_as_percent_of_their_mean_size": 17.8}, "LDA against r²SCAN+rVV10": {"on_each_member's_sign": {"agree": 2, "disagree": 0}, "on_each_pair's_order": {"agree": 1, "disagree": 0}, "mean_difference": -20.4, "mean_absolute_difference_as_percent_of_the_mean_size": 15.4, "mean_absolute_difference_in_changes_between_members_as_percent_of_their_mean_size": 1.3}, "one-shot HSE06 against r²SCAN+rVV10": {"on_each_member's_sign": {"agree": 2, "disagree": 0}, "on_each_pair's_order": {"agree": 1, "disagree": 0}, "mean_difference": -65.3, "mean_absolute_difference_as_percent_of_the_mean_size": 49.2, "mean_absolute_difference_in_changes_between_members_as_percent_of_their_mean_size": 18.6}}}, {"quantity": "the energy of the change from the bare film, against free HF and H2O at 0 K, in eV for each (O replaced by 2 F)", "methods_and_checks": ["Single points, in VASP unless another code is named, on r²SCAN+rVV10 structures that the learned potential PET-MAD searched, at 0 K with static nuclei. One-shot HSE06 is HSE06's energy and levels on r²SCAN+rVV10's orbitals, without self-consistency. It hasn't been checked against measurements. A search with twice the effort, from another seed, found a lower form, by over 0.02 J/m², in 3 of 34 films with an ending or moved ions that keep their phase. The largest gain was 0.09 J/m², or 8% of their mean surface energy. The records give the forms so found, but a film with no such start may have missed as much."], "members": [{"member": "1 × (O replaced by 2 F) on each face", "r²SCAN+rVV10": -1.674, "r²SCAN": -1.616, "PBEsol": -1.404, "LDA": -1.632, "one-shot HSE06": -1.363}, {"member": "3 × (O replaced by 2 F) on each face", "r²SCAN+rVV10": -1.619, "r²SCAN": -1.548, "PBEsol": -1.341, "LDA": -1.592, "one-shot HSE06": -1.319}], "agreement": {"margin": 0.03, "all methods": {"on_each_member's_sign": {"agree": 2, "disagree": 0}, "on_each_pair's_order": {"agree": 1, "disagree": 0}}, "r²SCAN against r²SCAN+rVV10": {"on_each_member's_sign": {"agree": 2, "disagree": 0}, "on_each_pair's_order": {"agree": 1, "disagree": 0}, "mean_difference": 0.0645, "mean_absolute_difference_as_percent_of_the_mean_size": 3.9, "mean_absolute_difference_in_changes_between_members_as_percent_of_their_mean_size": 23.6}, "PBEsol against r²SCAN+rVV10": {"on_each_member's_sign": {"agree": 2, "disagree": 0}, "on_each_pair's_order": {"agree": 1, "disagree": 0}, "mean_difference": 0.274, "mean_absolute_difference_as_percent_of_the_mean_size": 16.6, "mean_absolute_difference_in_changes_between_members_as_percent_of_their_mean_size": 14.5}, "LDA against r²SCAN+rVV10": {"on_each_member's_sign": {"agree": 2, "disagree": 0}, "on_each_pair's_order": {"agree": 1, "disagree": 0}, "mean_difference": 0.0345, "mean_absolute_difference_as_percent_of_the_mean_size": 2.1, "mean_absolute_difference_in_changes_between_members_as_percent_of_their_mean_size": 27.3}, "one-shot HSE06 against r²SCAN+rVV10": {"on_each_member's_sign": {"agree": 2, "disagree": 0}, "on_each_pair's_order": {"agree": 1, "disagree": 0}, "mean_difference": 0.305, "mean_absolute_difference_as_percent_of_the_mean_size": 18.6, "mean_absolute_difference_in_changes_between_members_as_percent_of_their_mean_size": 20.0}}}, {"quantity": "the mean surface energy of its two faces, against free NH3 and H2O at 0 K, in J/m²", "methods_and_checks": ["Single points, in VASP unless another code is named, on r²SCAN+rVV10 structures that the learned potential PET-MAD searched, at 0 K with static nuclei. One-shot HSE06 is HSE06's energy and levels on r²SCAN+rVV10's orbitals, without self-consistency. It hasn't been checked against measurements. A search with twice the effort, from another seed, found a lower form, by over 0.02 J/m², in 3 of 34 films with an ending or moved ions that keep their phase. The largest gain was 0.09 J/m², or 8% of their mean surface energy. The records give the forms so found, but a film with no such start may have missed as much."], "members": [{"member": "3 × (O replaced by NH) on each face", "r²SCAN+rVV10": 2.127, "r²SCAN": 1.912, "PBEsol": 1.714, "LDA": 1.953, "one-shot HSE06": 1.672}, {"member": "1 × (3 O replaced by 2 N) on each face", "r²SCAN+rVV10": 2.647, "r²SCAN": 2.355, "PBEsol": 2.118, "LDA": 2.522, "one-shot HSE06": 2.039}], "agreement": {"margin": 0.02, "all methods": {"on_each_member's_sign": {"agree": 2, "disagree": 0}, "on_each_pair's_order": {"agree": 1, "disagree": 0}}, "r²SCAN against r²SCAN+rVV10": {"on_each_member's_sign": {"agree": 2, "disagree": 0}, "on_each_pair's_order": {"agree": 1, "disagree": 0}, "mean_difference": -0.253, "mean_absolute_difference_as_percent_of_the_mean_size": 10.6, "mean_absolute_difference_in_changes_between_members_as_percent_of_their_mean_size": 14.8}, "PBEsol against r²SCAN+rVV10": {"on_each_member's_sign": {"agree": 2, "disagree": 0}, "on_each_pair's_order": {"agree": 1, "disagree": 0}, "mean_difference": -0.471, "mean_absolute_difference_as_percent_of_the_mean_size": 19.7, "mean_absolute_difference_in_changes_between_members_as_percent_of_their_mean_size": 22.3}, "LDA against r²SCAN+rVV10": {"on_each_member's_sign": {"agree": 2, "disagree": 0}, "on_each_pair's_order": {"agree": 1, "disagree": 0}, "mean_difference": -0.149, "mean_absolute_difference_as_percent_of_the_mean_size": 6.3, "mean_absolute_difference_in_changes_between_members_as_percent_of_their_mean_size": 9.4}, "one-shot HSE06 against r²SCAN+rVV10": {"on_each_member's_sign": {"agree": 2, "disagree": 0}, "on_each_pair's_order": {"agree": 1, "disagree": 0}, "mean_difference": -0.531, "mean_absolute_difference_as_percent_of_the_mean_size": 22.3, "mean_absolute_difference_in_changes_between_members_as_percent_of_their_mean_size": 29.4}}}, {"quantity": "the film's energy over the compound's usual crystal, against free NH3 and H2O at 0 K, in meV per cation", "methods_and_checks": ["Single points, in VASP unless another code is named, on r²SCAN+rVV10 structures that the learned potential PET-MAD searched, at 0 K with static nuclei. One-shot HSE06 is HSE06's energy and levels on r²SCAN+rVV10's orbitals, without self-consistency. It hasn't been checked against measurements. A search with twice the effort, from another seed, found a lower form, by over 0.02 J/m², in 3 of 34 films with an ending or moved ions that keep their phase. The largest gain was 0.09 J/m², or 8% of their mean surface energy. The records give the forms so found, but a film with no such start may have missed as much."], "members": [{"member": "3 × (O replaced by NH) on each face", "r²SCAN+rVV10": 598.4, "r²SCAN": 538.1, "PBEsol": 482.4, "LDA": 549.6, "one-shot HSE06": 470.4}, {"member": "1 × (3 O replaced by 2 N) on each face", "r²SCAN+rVV10": 745.0, "r²SCAN": 662.7, "PBEsol": 596.0, "LDA": 709.7, "one-shot HSE06": 573.7}], "agreement": {"margin": 3.0, "all methods": {"on_each_member's_sign": {"agree": 2, "disagree": 0}, "on_each_pair's_order": {"agree": 1, "disagree": 0}}, "r²SCAN against r²SCAN+rVV10": {"on_each_member's_sign": {"agree": 2, "disagree": 0}, "on_each_pair's_order": {"agree": 1, "disagree": 0}, "mean_difference": -71.3, "mean_absolute_difference_as_percent_of_the_mean_size": 10.6, "mean_absolute_difference_in_changes_between_members_as_percent_of_their_mean_size": 15.0}, "PBEsol against r²SCAN+rVV10": {"on_each_member's_sign": {"agree": 2, "disagree": 0}, "on_each_pair's_order": {"agree": 1, "disagree": 0}, "mean_difference": -132.0, "mean_absolute_difference_as_percent_of_the_mean_size": 19.7, "mean_absolute_difference_in_changes_between_members_as_percent_of_their_mean_size": 22.5}, "LDA against r²SCAN+rVV10": {"on_each_member's_sign": {"agree": 2, "disagree": 0}, "on_each_pair's_order": {"agree": 1, "disagree": 0}, "mean_difference": -42.0, "mean_absolute_difference_as_percent_of_the_mean_size": 6.3, "mean_absolute_difference_in_changes_between_members_as_percent_of_their_mean_size": 9.2}, "one-shot HSE06 against r²SCAN+rVV10": {"on_each_member's_sign": {"agree": 2, "disagree": 0}, "on_each_pair's_order": {"agree": 1, "disagree": 0}, "mean_difference": -150.0, "mean_absolute_difference_as_percent_of_the_mean_size": 22.3, "mean_absolute_difference_in_changes_between_members_as_percent_of_their_mean_size": 29.5}}}]}